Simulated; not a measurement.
{"formula": "LaPu2O6", "space_group": "Cm", "property": "electric field gradients and quadrupole couplings", "method": {"name": "r²SCAN+U (U = 1 eV on Pu)", "program": "dft", "known_error": "In our tests on 74 crystals, none a known magnet or with a U, 83 quadrupole couplings lay typically 10% from the measured ones, but small ones can be far off, and in four salts with nearly degenerate d orbitals Fe's Mössbauer splittings were mostly 1.6 to 3 times too large."}, "notes": ["The gradients are for atoms at rest. Vzz is the tensor's principal value of largest size. A coupling is the size of eQVzz/h, for the isotope's tabulated quadrupole moment Q (Stone, IAEA, INDC(NDS)-0833, 2021). A site's number counts its element's sites in the structure's order.", "Spin–orbit coupling is left out, which can move the gradients at and beside Pu. In our tests it moved some heavy elements' by next to nothing, and Bi's in Bi₂Se₃ by over half.", "The gradients are those of the magnetic state, whose order, uneven filling of the orbitals or slight distortion can give a site a gradient or an asymmetry that the structure's symmetry forbids. Where it makes a site's atoms differ, the largest is given. An NQR line leaves out the hyperfine field of that order, which would split it.", "The remaining notes are on the crystal's structure and ground state.", "With spin–orbit coupling a gap in r²SCAN+U is usually too narrow, so it needn't be nearer the real one than the gap without.", "r²SCAN+U can choose the wrong magnetic order, or give one to a crystal that really has none.", "With a U, an order of the f orbitals can distort a crystal far more than it really does."], "caution": "Some of these results are doubtful; see the notes after them.", "structure": {"cell": {"a": 12.471, "b": 3.907, "c": 5.505, "beta": 113.83}, "sites": [["La", "2a", 0, 0, 0], ["Pu", "2a", 0.3289, 0, 0.3194], ["Pu", "2a", 0.6654, 0, 0.6591], ["O", "2a", 0.1694, 0, 0.4219], ["O", "2a", 0.1765, 0, 0.8956], ["O", "2a", 0.4987, 0, 0.255], ["O", "2a", 0.5103, 0, 0.7256], ["O", "2a", 0.8197, 0, 0.5754], ["O", "2a", 0.8207, 0, 0.0888]], "relaxed_in": "r²SCAN+U (U = 1 eV on Pu)", "starting_structure": "a calculated one, made by putting other elements into a structure from the Materials Project or the Crystallography Open Database and relaxing it with the learned potential PET-OMat"}, "values": {"sites": {"La": {"Vzz_1e21_V_per_m2": -3.99, "asymmetry": 0.07, "Vzz_axis": "at 54° to its shortest bond (to O)", "isotope": "139La", "quadrupole_coupling_size_MHz": 19.9, "highest_NQR_line_MHz": 4.25}, "Pu1": {"Vzz_1e21_V_per_m2": null}, "Pu2": {"Vzz_1e21_V_per_m2": null}, "O1": {"Vzz_1e21_V_per_m2": -3.01, "asymmetry": 0.1, "isotope": "17O", "quadrupole_coupling_size_MHz": 1.87, "highest_NQR_line_MHz": 0.558}, "O2": {"Vzz_1e21_V_per_m2": 1.76, "asymmetry": 1.0, "isotope": "17O", "quadrupole_coupling_size_MHz": 1.09, "highest_NQR_line_MHz": 0.289}, "O3": {"Vzz_1e21_V_per_m2": 3.44, "asymmetry": 0.53, "isotope": "17O", "quadrupole_coupling_size_MHz": 2.13, "highest_NQR_line_MHz": 0.61}, "O4": {"Vzz_1e21_V_per_m2": 4.04, "asymmetry": 0.25, "isotope": "17O", "quadrupole_coupling_size_MHz": 2.5, "highest_NQR_line_MHz": 0.742}, "O5": {"Vzz_1e21_V_per_m2": 3.46, "asymmetry": 0.41, "isotope": "17O", "quadrupole_coupling_size_MHz": 2.14, "highest_NQR_line_MHz": 0.623}, "O6": {"Vzz_1e21_V_per_m2": -2.01, "asymmetry": 0.74, "isotope": "17O", "quadrupole_coupling_size_MHz": 1.24, "highest_NQR_line_MHz": 0.343}}}, "ground_state": {"method": "r²SCAN+U", "program": "dft", "energy_above_hull_meV_per_atom": 35, "magnetic_order": "ferromagnetic"}, "notes_on_the_results": {"notes": ["In 10²¹ V/m², Vzz comes out as −20.3 (asymmetry 0.80) at Pu1 and +8.37 (asymmetry 0.07) at Pu2. That isn't given as a value, since the f shell may be partly filled, and this calculation can't be relied on for which of its orbitals are filled.", "Where the asymmetry is near 1, Vzz's sign and axis say little.", "The remaining notes are on the crystal's structure and ground state.", "The crystal's relaxation began in space group Immm with 9 atoms in the primitive cell, and didn't keep that symmetry.", "The ground state's moments on plutonium are the spins alone, without the orbital moments that spin–orbit coupling brings. The real moments on plutonium, and their order, may be quite different, or they may vanish.", "The electrons with a U may settle in several states, and this is the lowest that a search found in this cell."]}, "run_times": {"this_property": ["r²SCAN+U single point with electric field gradients (9 atoms, 320 k-points, spin-polarised): 50 s on 16 vCPUs (Intel Xeon)."]}}